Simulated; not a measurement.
{"formula": "Mg2B24C", "space_group": "P-4n2", "property": "orbital make-up of the electronic states", "method": {"name": "r²SCAN, with Löwdin's projections of the states", "program": "our DFT code", "known_error": "In our tests on 61 crystals, our DFT code and VASP agreed within 0.05 eV on a centre and 1 point on a share nine times in ten, but another choice of orbitals often changes a share by 10 to 60% of itself, and typically moves a centre by 0.1 eV, or by 0.3 for an early metal's d and 0.7 for a metal's p."}, "notes": ["Our DFT code projects the states on free atoms' orbitals, made orthogonal by Löwdin's method, and our own script averages over energy, so counts and shares are approximate.", "A shell's centre is the mean energy of the middle 80% of its filled states, over all its element's atoms, and its marks are the means around their 10% and 90% points. Its count includes its share of the bonds, so a formally empty shell has one too.", "Energies are from the valence-band top, and states are counted down to −17 eV. A shell may have gaps between its marks, so its centre is a mean and needn't be a level. Weight in a distant band can pull a mark far out, and the centre too.", "The shares of the highest filled and the lowest empty state are means over any states that are degenerate with them. Those within 0.3 eV can differ, since a flatter band nearby can outweigh that state.", "The rest of the states lies in shells that aren't named, such as most elements' outer s, or in no orbital, as between the atoms. Most metals' empty p shells aren't projected on, so their neighbours' counts and shares take in part of that weight.", "The remaining notes are on the crystal's structure and ground state.", "The gap in r²SCAN is typically 20 to 30% too narrow, by our tests."], "values": {"filled_shells": {"B 2p": {"electrons_per_atom": 2.4, "centre_eV": -4.76, "lower_mark_eV": null, "upper_mark_eV": -1.2}, "C 2p": {"electrons_per_atom": 3.5, "centre_eV": -3.79, "lower_mark_eV": -8.2, "upper_mark_eV": -1.0}}, "shares_within_0.3_eV_of_the_valence_band_top_percent": {"B 2p": 88, "C 2p": 6, "the rest": 7}, "shares_within_0.3_eV_of_the_conduction_band_bottom_percent": {"B 2p": 90, "the rest": 10}, "shares_of_the_highest_filled_state_percent": {"B 2p": 95, "the rest": 5}, "shares_of_the_lowest_empty_state_percent": {"B 2p": 90, "the rest": 10}}, "structure": {"cell": {"a": 8.947, "c": 5.077}, "sites": [["Mg", "2a", 0, 0, 0], ["Mg", "2c", 0, 0.5, 0.25], ["B", "8i", 0.0778, 0.2407, 0.9153], ["B", "8i", 0.0797, 0.3252, 0.5985], ["B", "8i", 0.0926, 0.7692, 0.0874], ["B", "8i", 0.0985, 0.6938, 0.4164], ["B", "8i", 0.116, 0.1283, 0.6245], ["B", "8i", 0.2354, 0.2514, 0.4149], ["C", "2b", 0, 0, 0.5]], "relaxed_in": "r²SCAN", "starting_structure": "a calculated one from the Materials Project"}, "ground_state": {"method": "r²SCAN", "program": "our DFT code", "energy_above_hull_meV_per_atom": 0, "magnetic_order": "none"}, "notes_on_the_results": {"notes": ["Part of B 2p lies far down, among the s bands, which pull its lower mark down to −11.2 eV, so that isn't given as a value."]}, "run_times": {"this_property": ["Our DFT code, r²SCAN single point with density of states (54 atoms, 45 k-points, 539-point k-mesh for the density of states): 69 s on 16 vCPUs (AMD EPYC)."]}}